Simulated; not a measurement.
{"material": "amorphous As₇Se₆₀S₃₃", "nominal_atomic_percent": {"As": 7.0, "S": 33.0, "Se": 60.0}, "how_its_cells_were_made": "A learned potential (a NEP) cooled 6 melts of about 100 atoms (starting temperature 1200 K) at 0.7 K/ps, under 0.3 GPa, and another, PET-MAD, annealed them. VASP, in r²SCAN+rVV10 without spin, then relaxed each glass's atoms and volume at 0 K. The melts were cooled under a load, which was chosen to bring six trial glasses near their measured densities. So fast a quench leaves more disorder than a real glass has, and the composition may really crystallise or unmix.", "cell": "Number 2 of 6. One cell's values scatter about the glass's.", "atoms_in_the_cell": {"As": 8, "S": 33, "Se": 60}, "structure": {"method": "A learned potential's quench, last relaxed in r²SCAN+rVV10 by our DFT code.", "cubic_cell_side_angstrom": 14.394, "positions_angstrom": {"As": [[10.91, 2.84, 13.19], [13.14, 12.89, 3.17], [10.56, 8.61, 14.27], [11.83, 12.02, 6.05], [5.71, 10.07, 13.13], [0.57, 10.6, 0.72], [13.79, 1.87, 9.27], [12.38, 1.95, 6.2]], "S": [[6.26, 6.13, 1.19], [13.81, 12.9, 5.37], [12.43, 5.66, 14.08], [9.09, 4.9, 11.31], [5.9, 11.37, 2.0], [10.44, 3.38, 11.01], [3.58, 8.05, 1.24], [11.17, 8.9, 7.25], [12.42, 0.68, 2.75], [9.57, 14.27, 12.59], [9.59, 9.01, 3.27], [5.49, 7.89, 1.97], [5.56, 1.25, 3.55], [14.28, 1.43, 2.16], [0.64, 0.17, 0.75], [7.26, 12.54, 3.01], [1.38, 4.37, 9.35], [12.56, 9.83, 6.09], [9.29, 5.41, 3.66], [11.44, 0.63, 12.85], [10.15, 6.68, 10.99], [2.05, 2.39, 12.94], [4.83, 0.14, 9.47], [1.69, 10.59, 11.19], [11.99, 5.48, 1.65], [0.71, 5.33, 7.68], [2.31, 6.98, 2.47], [8.84, 12.19, 7.87], [2.59, 0.03, 4.07], [13.43, 6.24, 10.84], [0.96, 5.71, 10.96], [12.52, 3.27, 7.99], [5.35, 5.84, 4.78]], "Se": [[4.83, 5.85, 9.35], [11.67, 9.35, 9.42], [3.86, 9.23, 4.6], [7.06, 2.54, 4.4], [8.89, 9.72, 1.21], [4.21, 12.63, 1.33], [5.29, 7.74, 5.88], [2.39, 6.61, 6.97], [2.54, 12.33, 12.26], [13.68, 8.37, 9.85], [7.14, 11.67, 9.2], [9.19, 8.28, 12.25], [4.88, 12.12, 12.06], [8.6, 10.93, 6.08], [3.5, 10.82, 6.25], [2.62, 12.44, 3.07], [6.84, 12.35, 5.16], [12.38, 5.83, 5.53], [10.93, 12.21, 3.8], [12.84, 11.73, 0.07], [2.96, 3.46, 2.37], [4.63, 4.29, 11.14], [13.82, 12.58, 8.87], [5.45, 2.0, 8.51], [7.25, 2.71, 1.03], [12.25, 14.36, 9.0], [8.84, 3.17, 7.64], [0.32, 8.55, 13.93], [7.87, 10.91, 12.94], [4.42, 0.22, 5.25], [1.05, 1.2, 7.63], [9.22, 1.39, 1.29], [11.59, 10.41, 13.01], [8.82, 13.7, 0.25], [1.56, 10.1, 7.35], [9.79, 1.25, 6.62], [1.62, 5.17, 1.44], [4.32, 4.11, 5.71], [13.04, 8.06, 2.56], [14.37, 9.98, 3.0], [5.27, 9.29, 10.78], [13.18, 3.63, 13.47], [2.18, 8.89, 12.49], [6.46, 7.35, 10.11], [9.73, 4.94, 1.59], [8.27, 7.4, 3.91], [5.27, 12.73, 8.25], [6.29, 6.53, 13.43], [2.27, 3.68, 4.62], [0.42, 0.84, 13.02], [14.07, 6.82, 4.38], [3.69, 1.44, 14.09], [2.55, 8.34, 8.54], [6.87, 2.9, 13.13], [1.44, 13.8, 9.1], [5.56, 0.97, 12.78], [7.64, 2.33, 9.41], [12.27, 3.61, 4.5], [9.11, 1.34, 4.24], [4.1, 5.73, 12.89]]}}, "density": {"method": "The volume that VASP's r²SCAN+rVV10 gave after the learned potential's quench.", "known_error": "It was about 4% under the measured density in 32 chalcogenide glasses and films.", "g_per_cm3": 3.56}, "thermal_conductivity": {"method": "Calculated by the harmonic theory of Allen and Feldman, in r²SCAN+rVV10 without spin, by our plane-wave PAW DFT code. That relaxed the cell's atoms again at its volume, to 0.003 eV/Å, and found its force constants by perturbation theory, at 300 eV and Γ. They were interpolated to 4×4×4 wavevectors, with the long-ranged forces of the Born charges. A mode's diffusivity sums its couplings to the others by the heat flux, and we gave that sum's delta function a Gaussian's standard deviation of 0.41 meV, which is four spacings of the lower half of the modes. The modes have Bose–Einstein statistics, and the structure is frozen at every temperature. Anharmonicity, the long free paths of sound waves, any electrons' heat and a film's interfaces are left out.", "known_error": "It usually reads low, and it failed its check on changes. For about 35 chalcogenide glasses and films at room temperature, it gave a median of about 0.75 of the measured value, and 0.6 to 1.15 for eight in ten. Most bulk selenides read about 0.7, as did Ge₂Sb₂Te₅, the best-measured film, while one laboratory's films and two Te-rich glasses mostly read high. It followed the changes among bulk Ge–Ga–Se glasses, but among like tellurides it did worse than assuming none. Other temperatures are unchecked, and many such glasses soften or crystallise below 600 K.", "at_300_k_w_per_m_k": 0.116, "along_x_y_and_z_at_300_k_w_per_m_k": [0.118, 0.121, 0.109], "by_temperature_w_per_m_k": {"100 K": 0.108, "150 K": 0.112, "200 K": 0.114, "250 K": 0.115, "300 K": 0.116, "400 K": 0.116, "500 K": 0.117, "600 K": 0.117}}, "dielectric_response": {"method": "Perturbation theory in r²SCAN+rVV10 by our DFT code, on one shifted k-point, with the ions' part from the harmonic modes at Γ. One soft mode can dominate that part in a cell.", "known_error": "These weren't checked against measurements, and defect levels in a quenched cell's gap can inflate them. In 99 chalcogenide cells the electronic constant was a median 6% above that of a method in VASP, and the static one 9%.", "electronic_dielectric_constant": 6.55, "static_dielectric_constant": 8.46, "mean_born_charges_e": {"As": 1.76, "S": -0.31, "Se": -0.07}}, "run_times": ["r²SCAN+rVV10 relaxation, perturbation theory with a field and Allen–Feldman sums in our DFT code (101 atoms): 1,218 s on 16 vCPUs (AMD EPYC)."]}